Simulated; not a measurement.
{"formula": "Pd23Pt6Sb", "space_group": "I4/mmm", "property": "core-level shift in X-ray photoemission", "of": {"line": "Pt 4f", "reference": "platinum, in space group 225"}, "method": {"name": "r²SCAN without spin–orbit coupling, with a core electron lifted to the Fermi level on one atom in a supercell of 120 atoms, and the valence electrons relaxed (ΔSCF). Our own script subtracts the reference crystal's result", "program": "VASP 6.6.1", "known_error": "Our only tests on magnets were ten lines of Fe, Co, Ni, NiO, Co₃Sn₂S₂, CuBi₂O₄ and VN (to which r²SCAN gives moments), of which divalent Cu's lay 1.5 eV below the measured one, and the others from 0.7 below to 0.4 above, while in ionic oxides without moments most lines were about 1 eV too high."}, "notes": ["The sites of Pt are numbered as the structure lists them, and a value without a site is the mean over its atoms.", "A positive shift is a higher binding energy than the reference's. The initial-state part is from the level's depth in the ground state, and the screening part is positive where the hole is screened less well than in the reference. Satellites, vibrations and surfaces are left out.", "The level's depth is from the crystal's own cell, and the screening part from two runs of the supercell with the same settings, with the hole and without. There the hole's atom is a species of its own, and the others may have softer PAW files.", "The reference was calculated at its measured structure.", "The remaining notes are on the crystal's structure and ground state.", "The magnetic orders were compared without spin–orbit coupling, which is strong on Pt, and can change which is lowest."], "caution": "The crystal's structure or ground state is in some doubt; see the notes after the results.", "values": {"binding_energy_from_the_fermi_level_eV": 70.86, "binding_energy_shift_eV": -0.21, "initial_state_part_eV": -0.36, "screening_part_eV": 0.15, "binding_energy_from_the_fermi_level_by_site_eV": {"Pt1": 70.91, "Pt2": 70.83}, "binding_energy_shift_by_site_eV": {"Pt1": -0.16, "Pt2": -0.24}, "initial_state_part_by_site_eV": {"Pt1": -0.24, "Pt2": -0.42}, "screening_part_by_site_eV": {"Pt1": 0.07, "Pt2": 0.18}, "counted_from": "the Fermi level", "reference_counted_from": "the Fermi level"}, "structure": {"cell": {"a": 7.794, "c": 15.573}, "sites": [["Pd", "2a", 0, 0, 0], ["Pd", "4c", 0, 0.5, 0], ["Pd", "8f", 0.25, 0.25, 0.25], ["Pd", "16n", 0, 0.252, 0.1274], ["Pd", "16n", 0, 0.2536, 0.3713], ["Pt", "4e", 0, 0, 0.2487], ["Pt", "8h", 0.25, 0.25, 0], ["Sb", "2b", 0, 0, 0.5]], "relaxed_in": "r²SCAN", "starting_structure": "a calculated one from the Alexandria database"}, "ground_state": {"method": "r²SCAN", "program": "our DFT code", "energy_above_hull_meV_per_atom": 85, "magnetic_order": "ferromagnetic", "kind_of_order_is_decided_in_this_method": false}, "notes_on_the_results": {"notes": ["The spins were started in the crystal's ferromagnetic order. The reference, platinum, is calculated with no moments allowed, so any shift includes what the moments themselves do. The calculated moment on Pt, if it is real, would split the line into a multiplet. That is left out, since the level is averaged over both spins, so a spectrum's tallest peak may lie elsewhere.", "The remaining notes are on the crystal's structure and ground state.", "The magnetic order is undecided, since the lowest states are too close to rank with confidence. DFT often gives a metal weak moments that the real one lacks, so this one's may not be real.", "Spin–orbit coupling takes the ground state's largest spin moment from 0.33 to 0.14 μB."]}, "run_times": {"this_property": ["VASP, r²SCAN ground state with its core levels, 2 runs: 17 s (1 atom, 24×24×24 k-mesh) and 4.6 h (30 atoms, 200 k-points, spin-polarised) on 16 vCPUs (AMD EPYC).", "VASP, r²SCAN ΔSCF core-level binding energy from a ground state and a core-hole run, 3 runs: from 4.8 min (27 atoms, 4×4×4 k-mesh) to 3.8 h (120 atoms, 18 k-points, spin-polarised) on 16 vCPUs, summing to 6.4 h.", "Together these used 176 vCPU-hours.", "Its runs, timed or not, include those on its reference."]}}